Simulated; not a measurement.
{"formula": "VPt6In", "space_group": "P4/mmm", "property": "orbital make-up of the electronic states", "method": {"name": "r²SCAN, with Löwdin's projections of the states", "program": "our DFT code", "known_error": "In our tests on 61 crystals, our DFT code and VASP agreed within 0.05 eV on a centre and 1 point on a share nine times in ten, but another choice of orbitals often changes a share by 10 to 60% of itself, and typically moves a centre by 0.1 eV, or by 0.3 for an early metal's d and 0.7 for a metal's p."}, "notes": ["Our DFT code projects the states on free atoms' orbitals, made orthogonal by Löwdin's method, and our own script averages over energy, so counts and shares are approximate.", "A shell's centre is the mean energy of the middle 80% of its filled states, over all its element's atoms, and its marks are the means around their 10% and 90% points. Its count includes its share of the bonds, so a formally empty shell has one too.", "Energies are from the Fermi level, and states are counted down to −12 eV, or −17 for V 3d, In 5s and In 5p. A shell may have gaps between its marks, so its centre is a mean and needn't be a level. Weight in a distant band can pull a mark far out, and the centre too.", "Densities of states are of both spins, and are converged to about 5%, except beside narrow peaks and in dips. Those at the Fermi level are averaged over about 0.1 eV, so beside a steep edge they take in its tail.", "The rest of the states lies in shells that aren't named, such as most elements' outer s, or in no orbital, as between the atoms. Most metals' empty p shells aren't projected on, so their neighbours' counts and shares take in part of that weight.", "These states are calculated without spin–orbit coupling, which would split In 5p and Pt 5d.", "The remaining notes are on the crystal's structure and ground state.", "r²SCAN can give a metal moments that are too large, or that the real one lacks, and can choose the wrong order."], "caution": "The crystal's structure or ground state is in some doubt; see the notes after the results.", "values": {"filled_shells": {"V 3d": {"electrons_per_atom": 3.7, "centre_eV": -2.36, "lower_mark_eV": -5.7, "upper_mark_eV": -0.3}, "Pt 5d": {"electrons_per_atom": 9.0, "centre_eV": -3.57, "lower_mark_eV": -6.0, "upper_mark_eV": -1.2}, "In 5s": {"electrons_per_atom": 1.2, "centre_eV": -6.51, "lower_mark_eV": -9.4, "upper_mark_eV": -1.1}, "In 5p": {"electrons_per_atom": 2.1, "centre_eV": -4.84, "lower_mark_eV": -7.9, "upper_mark_eV": -1.5}}, "states_at_the_fermi_level_per_eV_per_atom": 0.64, "mean_states_per_eV_per_atom_in_ranges_from_the_fermi_level": {"−1.5 to 0 eV": 0.82, "−0.3 to 0 eV": 0.84, "0 to 0.3 eV": 0.5, "0 to 1.5 eV": 0.62}, "shares_at_the_fermi_level_percent": {"Pt 5d": 75, "V 3d": 18, "In 5p": 2, "the rest": 5}, "states_at_the_fermi_level_per_eV_per_atom_of_its_element": {"V 3d": 0.91, "Pt 5d": 0.64, "In 5s": 0.025, "In 5p": 0.099}}, "structure": {"cell": {"a": 3.947, "c": 7.94}, "sites": [["V", "1a", 0, 0, 0], ["Pt", "1c", 0.5, 0.5, 0], ["Pt", "1d", 0.5, 0.5, 0.5], ["Pt", "4i", 0, 0.5, 0.2372], ["In", "1b", 0, 0, 0.5]], "relaxed_in": "r²SCAN", "starting_structure": "a calculated one from the Alexandria database"}, "ground_state": {"method": "r²SCAN", "program": "our DFT code", "energy_above_hull_meV_per_atom": 0, "magnetic_order": "antiferromagnetic", "kind_of_order_is_decided_in_this_method": false}, "notes_on_the_results": {"notes": ["Within 1.5 eV of the Fermi level the density of states, per eV and atom and averaged over about 0.1 eV, is highest (1.07) at the lower end of that range. Within 1.5 eV of the Fermi level it is lowest (0.38) at +1.10 eV.", "The remaining notes are on the crystal's structure and ground state.", "The magnetic order is undecided, since the lowest states are too close to rank with confidence."]}, "run_times": {"this_property": ["Our DFT code, r²SCAN single point with density of states (16 atoms, 243 k-points, 1,445-point k-mesh for the density of states, spin-polarised): 52 s on 16 vCPUs (AMD EPYC)."]}}